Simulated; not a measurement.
{"formula": "NaV(SO4)2", "space_group": "C2/m", "property": "band gap and magnetic moments under pressure", "method": {"name": "r²SCAN+U (U = 1 eV on V), from cells of slightly less and more volume with the shape and atoms relaxed, at 0 K", "program": "dft", "known_error": "In our tests of r²SCAN on nine mostly stiff crystals without moments, the gap's dE/d ln V was on average 1.0 eV from the measured one and its dE/dP 7 meV per GPa, though a soft crystal's error per GPa can be many times that, and those tests say nothing of a magnet's slopes."}, "notes": ["The remaining notes are on the crystal's structure and ground state.", "In our tests on oxides, the gap in r²SCAN with a U missed measured ones by 0.5 eV on average, and was about as often too wide as too narrow.", "r²SCAN+U can choose the wrong magnetic order, or give one to a crystal that really has none."], "caution": "Some of these results are doubtful; see the notes after them.", "structure": {"cell": {"a": 8.081, "b": 5.177, "c": 7.074, "beta": 90.33}, "sites": [["Na", "2a", 0, 0, 0], ["V", "2c", 0, 0, 0.5], ["S", "4i", 0.3588, 0, 0.7214], ["O", "4i", 0.2427, 0, 0.5603], ["O", "4i", 0.2816, 0, 0.9041], ["O", "8j", 0.0313, 0.2667, 0.2965]], "relaxed_in": "r²SCAN+U (U = 1 eV on V)", "starting_structure": "a measured one from the Crystallography Open Database"}, "values": {"gap_slope_with_pressure_meV_per_GPa": 2.5, "gap_slope_with_log_volume_eV": -0.08, "least_direct_gap_slope_with_log_volume_eV": -0.05, "log_moment_slope_with_log_volume": 0.04, "hydrostatic_bulk_modulus_GPa": 33.2}, "ground_state": {"method": "r²SCAN+U", "program": "dft", "energy_above_hull_meV_per_atom": 0, "band_gap_eV": 1.55, "magnetic_order": "antiferromagnetic", "kind_of_order_is_decided_in_this_method": false}, "notes_on_the_results": {"notes": ["With 2% less and more volume (steps of 0.02 in ln V), and the shape and atoms relaxed, in the same magnetic order, the pressure changes by +0.73 and −0.60 GPa, which is a bulk modulus of 33.2 GPa. Each 1% of volume changes a by 0.30%, b by 0.04% and c by 0.66%, and the angles too.", "The r²SCAN+U gap changes by +1 meV when squeezed and by −2 meV when stretched, so dE/d ln V is −0.08 eV and dE/dP is 2.5 meV per GPa.", "The least direct gap changes by 0 meV when squeezed and by −2 meV when stretched, so its dE/d ln V is −0.05 eV and its dE/dP is 1.5 meV per GPa. The two sides differ, so that slope is rough.", "The integral of the spin density's size, which is 0.18 μB per atom, changes by −0.07% when squeezed and by +0.07% when stretched, so d ln m/d ln V is 0.04.", "A slope of under 1 eV in the volume is within the method's error, so even its sign is unsure.", "The remaining notes are on the crystal's structure and ground state.", "The magnetic order is undecided, since the lowest states are too close to rank with confidence.", "The gap depends on the order: in r²SCAN+U and on the same k-points, another state, with a net moment of 2.0 μB per formula unit, has a gap that is 0.36 eV narrower."]}, "run_times": {"this_property": ["r²SCAN+U relaxation in a fixed cell, 11 runs (24 atoms, 160 k-points, spin-polarised): from 41 s (2 steps) to 2.5 min (7 steps) on 16 vCPUs (AMD EPYC), summing to 16 min.", "r²SCAN+U single point with band energies, 3 runs (24 atoms, 160 k-points, spin-polarised): from 37 s to 44 s (both of those: bands at 86 k-points) on 16 vCPUs (AMD EPYC), summing to 2.0 min.", "Together these used 4.7 vCPU-hours."]}}